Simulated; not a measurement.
{"formula": "YTiNbO6", "space_group": "P-31c", "property": "effective masses", "method": {"name": "r²SCAN without spin–orbit coupling or phonons, as the bare bands' conductivity masses, averaged over each edge's carriers at 300 K", "program": "The DFT code and BoltzTraP2 26.3.1"}, "notes": ["A carrier's mass is the harmonic mean over directions.", "The distance to the next band is the least at one k-point, among the states within 0.1 eV of the edge.", "Coordinates of k are in the reciprocal axes of the conventional cell.", "The remaining notes are on the crystal's structure and ground state.", "In a wide-gap oxide of Ti, V, Nb, Ta, Mo or W, the gap in r²SCAN is typically 0 to 15% below the measured edge of absorption, by our tests."], "caution": "Some of these results are doubtful; see the notes after them.", "structure": {"cell": {"a": 5.166, "c": 9.671}, "sites": [["Y", "2b", 0, 0, 0], ["Ti", "2c", "1/3", "2/3", 0.25], ["Nb", "2d", "2/3", "1/3", 0.25], ["O", "12i", 0.0036, 0.3622, 0.1395]], "relaxed_in": "r²SCAN", "starting_structure": "a calculated one from the Alexandria database"}, "values": {"electron_mass_mₑ": 4.8, "electron_masses_by_direction_mₑ": {"in the ab plane": 4.4, "along c": 5.8}, "electron_density_of_states_mass_mₑ": 11, "effective_density_of_conduction_states_at_300_K_per_cm3": 8.8e+20, "conduction_bottom_at": "M", "distance_to_the_next_conduction_band_eV": 0.0, "hole_mass_mₑ": 2.8, "hole_masses_by_direction_mₑ": {"in the ab plane": 4.0, "along c": 1.7}, "hole_density_of_states_mass_mₑ": 8.4, "effective_density_of_valence_states_at_300_K_per_cm3": 6.1e+20, "valence_top_at": "near k = (0.38, 0, 0)", "distance_to_the_next_valence_band_eV": 0.0}, "ground_state": {"method": "r²SCAN", "program": "dft", "energy_above_hull_meV_per_atom": 48, "magnetic_order": "none"}, "notes_on_the_results": {"notes": ["The remaining notes are on the crystal's structure and ground state.", "Another structure of this formula, one from the Materials Project in space group P2_1/c, lies 41 meV per atom below the crystal."], "on_the_method": {"known_error": "We have no test on bands as narrow as its electrons', whose masses depend strongly on the functional, and whose real carriers often hop as small polarons, while in our tests the holes' masses of nine semiconductors were 13% off HSE06's."}}, "run_times": {"this_property": ["r²SCAN single point with band energies, 2 runs (18 atoms, 48 k-points): 8 s (bands at 1 k-point) and 14 s (bands at 40 k-points) on 4 vCPUs (AMD EPYC).", "r²SCAN single point with band energies, 4 runs (18 atoms, 48 k-points): from 12 s (bands at 164 k-points) to 23 s (bands at 320 k-points) on 16 vCPUs (AMD EPYC), summing to 71 s.", "BoltzTraP2, band interpolation and Boltzmann transport (18 atoms, 14 bands, 427 irreducible k-points): 12 s on 4 vCPUs (AMD EPYC).", "Together these used 21 vCPU-minutes."]}}